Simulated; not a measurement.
{"formula": "Y6CoBr10", "space_group": "P-1", "property": "altermagnetism and spin splitting", "method": {"name": "r²SCAN+rVV10", "program": "dft", "known_error": "Its classing of a given order agreed with a second analysis for all 137 antiferromagnets in our tests, so it is as sure as the calculated order and structure."}, "notes": ["These values belong to the calculated collinear order, which may well not be the real one, and another order would have others.", "The remaining notes are on the crystal's structure and ground state.", "Without a U, the gap in r²SCAN+rVV10 of a compound with moments on an open d shell can be several times too narrow.", "r²SCAN+rVV10 can choose the wrong magnetic order, or give one to a crystal that really has none."], "caution": "The crystal's structure or ground state is in some doubt; see the notes after the results.", "values": {"is_altermagnet": false, "largest_spin_moment_within_a_sphere_μB": 0.4}, "structure": {"cell": {"a": 7.206, "b": 8.881, "c": 9.031, "alpha": 108.52, "beta": 97.37, "gamma": 105.78}, "sites": [["Y", "2i", 0.0282, 0.7109, 0.9122], ["Y", "2i", 0.1219, 0.0438, 0.7499], ["Y", "2i", 0.3666, 0.1388, 0.1801], ["Co", "1a", 0, 0, 0], ["Br", "2i", 0.0884, 0.3734, 0.8205], ["Br", "2i", 0.2037, 0.7312, 0.6424], ["Br", "2i", 0.2662, 0.0898, 0.4658], ["Br", "2i", 0.362, 0.4671, 0.278], ["Br", "2i", 0.4496, 0.8148, 0.0886]], "relaxed_in": "r²SCAN+rVV10", "starting_structure": "a calculated one from the Materials Project"}, "ground_state": {"method": "r²SCAN+rVV10", "program": "dft", "energy_above_hull_meV_per_atom": 0, "magnetic_order": "antiferromagnetic", "kind_of_order_is_decided_in_this_method": false}, "notes_on_the_results": {"notes": ["In the calculated order, spins are opposed in all of the Co–Co pairs at 7.21 Å and in all at 8.88 Å. The real crystal's pattern can be another.", "It isn't an altermagnet, since a translation takes one spin's atoms to the other's, which makes the two spins' bands the same at every k-point. None of the orders that were searched is one.", "The remaining notes are on the crystal's structure and ground state.", "The magnetic order is undecided, since the lowest states are too close to rank with confidence. The spins lie 7.2 Å or more apart and hardly couple, so they would be paramagnetic at all but the lowest temperatures.", "The gap depends on the order: in r²SCAN+rVV10 and on the same k-points, another state, with a net moment of 1.0 μB per formula unit, has a gap that is 0.10 eV narrower."]}}